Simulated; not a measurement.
{"formula": "SrCuIn2", "space_group": "Cmcm", "property": "relaxed structure and formation energy", "method": {"name": "r²SCAN", "program": "dft", "known_error": "On alloys and other crystals with few anions or none in our tests, it missed measured formation enthalpies by 0.05 eV per atom and volumes by 1.5% on average. Its competing phases and elements may have used any of our builds. Put on one zero, their energies agreed within 0.13 meV per atom in nine of ten, but about one magnetic run in fifty ended in another state."}, "notes": ["A learned potential took the relaxation's first steps, and DFT finished it. No distortion of lower symmetry was looked for, except any that an order of spins or orbitals brings, so the crystal may be unstable against one.", "The hull is built from a list of measured and predicted phases of these elements, in the same method. Most of those were relaxed by a learned potential and then loosely by DFT, which in a few left the potential's cell as it was.", "In our tests the cohesive energies of 22 transition metals missed by 0.4 eV per atom on average, and a compound carries its elements' errors in proportion.", "The states at the Fermi level are averaged over about 0.1 eV.", "The formation energy is relative to fcc Sr (ferromagnetic in r²SCAN, unlike the real metal; the moments lower that metal by about 8 meV per Sr atom), fcc Cu and tetragonal In.", "Our list of phases has no other structure of this formula, so none was compared."], "structure": {"cell": {"a": 4.407, "b": 11.649, "c": 7.679}, "sites": [["Sr", "4c", 0, 0.053, 0.25], ["Cu", "4c", 0, 0.7753, 0.25], ["In", "8f", 0, 0.3404, 0.0553]], "relaxed_in": "r²SCAN", "before_relaxation": {"source": "a calculated one from the Alexandria database", "space_group": "Cmcm", "cell": {"a": 4.495, "b": 11.633, "c": 7.719}, "sites": [["Sr", "4c", 0, 0.0563, 0.25], ["Cu", "4c", 0, 0.7781, 0.25], ["In", "8f", 0, 0.3445, 0.0537]]}}, "values": {"formation_energy_eV_per_atom": -0.391, "energy_above_hull_meV_per_atom": 75, "cohesive_energy_eV_per_atom": 3.01, "band_gap_eV": 0.0, "states_at_fermi_level_per_eV_per_atom": 0.37, "unenhanced_sommerfeld_coefficient_mJ_per_K2_per_mol_of_atoms": 0.88, "density_g_per_cm3": 6.42, "volume_Å3_per_atom": 24.64, "magnetic_order": "none", "dimensions_of_bonding": 3, "is_polar": false, "nearest_neighbours_Å": {"Cu–In": 2.7, "Sr–Cu": 3.24}, "neighbours": {"Sr": "3 Cu (1 at 3.24 and 2 at 3.40 Å), 10 In (4 at 3.45, 4 at 3.64 and 2 at 3.67 Å) and 2 Sr at 4.03 Å", "Cu": "6 In (2 at 2.70 and 4 at 2.77 Å) and 3 Sr (1 at 3.24 and 2 at 3.40 Å)", "In": "3 Cu (1 at 2.70 and 2 at 2.77 Å), 3 In (1 at 2.99 and 2 at 3.16 Å) and 5 Sr (2 at 3.45, 2 at 3.64 and 1 at 3.67 Å)"}, "lowest_mixture_of_other_formulas": [{"formula": "SrIn2", "space_group": "P6_3/mmc", "share_of_atoms": 0.75, "formation_energy_eV_per_atom": -0.621, "structure_is_from": "the Materials Project"}, {"formula": "Cu", "share_of_atoms": 0.25}], "energy_above_that_mixture_meV_per_atom": 75}, "notes_on_the_results": {"notes": ["The relaxed crystal is itself among the listed phases, one built by analogy.", "No moments survive from a start with parallel spins."]}, "run_times": {"relaxation_and_ground_state": ["The learned potential PET-MAD, first guess at the structure, which DFT may not use (8 atoms): 11 s on 4 vCPUs (AMD EPYC).", "r²SCAN single point, 4 runs (8 atoms): from 11 s (48 k-points, spin-polarised) to 25 s (540 k-points) on 4 vCPUs (AMD EPYC), summing to 71 s.", "r²SCAN relaxation, 2 runs (8 atoms): 10 s (240 k-points, 6 steps) and 13 s (540 k-points, 5 steps) on 16 vCPUs (AMD EPYC).", "r²SCAN single point with band energies (8 atoms, 240 k-points, bands at 208 k-points): 16 s on 16 vCPUs (AMD EPYC).", "Together these used 16 vCPU-minutes."]}}